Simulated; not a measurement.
{"formula": "CeRhIn5", "space_group": "P4/mmm", "property": "relaxed structure and ground state", "method": {"name": "revPBE+D3", "program": "dft", "in_general": "The crystal is relaxed with density functional theory in a plane-wave PAW code, using revPBE+D3, with spin. That is revPBE, a GGA functional, with the D3(BJ) correction for dispersion forces. DFT starts from a learned potential's guess (PET-MAD or PET-OMat) where that lies near the starting structure, and from the starting structure too where the guess goes far. A few collinear magnetic orders are tried wherever a moment survives, and the relaxation keeps the starting symmetry unless such an order lowers it. All this is at 0 K, for perfectly ordered crystals, without zero-point energy, spin–orbit coupling or a Hubbard U."}, "notes": ["Ce's 4f electrons are in the valence. Functionals often place such levels poorly, and we haven't tested revPBE+D3 on them."], "values": {"volume_Å3_per_atom": 22.85, "density_g_per_cm3": 8.48, "formation_energy_eV_per_atom": -0.423, "band_gap_eV": 0.0, "magnetic_order": "ferromagnetic", "net_spin_moment_μB_per_formula_unit": 0.86, "largest_atomic_spin_moment_μB": 0.69}, "structure": {"cell": {"a": 4.632, "c": 7.456}, "sites": [["Ce", "1a", 0, 0, 0], ["Rh", "1b", 0, 0, 0.5], ["In", "1c", 0.5, 0.5, 0], ["In", "4i", 0, 0.5, 0.3016]], "relaxed_in": "revPBE+D3", "starting_structure": "a calculated one from the Materials Project", "before_relaxation": {"space_group": "P4/mmm", "cell": {"a": 4.696, "c": 7.536}, "sites": [["Ce", "1a", 0, 0, 0], ["Rh", "1b", 0, 0, 0.5], ["In", "1c", 0.5, 0.5, 0], ["In", "4i", 0, 0.5, 0.3048]]}}, "notes_on_the_results": {"notes": ["Relaxed CeRhIn₅: space group P4/mmm, 7 atoms in the primitive cell, 22.85 Å³ per atom, 8.48 g/cm³", "Neighbours: Ce has 12 In (8 at 3.23 and 4 at 3.28 Å). Rh has 8 In at 2.75 Å [cube]. In1 has 8 In at 3.23 Å and 4 Ce at 3.28 Å [cuboctahedron]. In2 has 2 Rh at 2.75 Å, 7 In (1 at 2.96, 2 at 3.23 and 4 at 3.28 Å) and 2 Ce at 3.23 Å. The shortest Ce–Rh distance is 3.73 Å.", "Formation energy: −0.423 eV per atom, from fcc Ce (space group Fm-3m), fcc Rh (space group Fm-3m) and fcc In (space group Fm-3m, not its usual form).", "Magnetism: ferromagnetic, with a net moment of 0.86 μB per formula unit (μ₀M = 0.063 T). The moments within atomic spheres, whose radii are about 0.4 of each atom's shortest bond and so grow with it, are Ce 0.69 μB.", "This is the lowest state found from eight collinear starts. On the structure relaxed from parallel spins, rougher runs with fewer k-points give the states these energies in meV per Ce, by the share of Ce–Ce pairs that are opposed: parallel, 0; 3/4 at 4.63 Å and half at 7.46 Å, +5.7; half at 4.63 Å and none at 7.46 Å, +6.3; all at 4.63 Å and none at 7.46 Å, +8.5. With the full k-points, and relaxed only where that promised a gain, the best other state lies 7.0 meV per Ce higher. The list leaves out further states, from +8.7 up.", "Band gap (revPBE+D3): none, so it is a metal. The density of states at the Fermi level, averaged over about 0.1 eV, is 0.93 per eV per atom. Its spin polarisation is 50%, in favour of the majority spin."]}, "run_times": {"this_calculation": ["revPBE+D3 single point, 12 runs: from 6 s (7 atoms, 192 k-points, light settings) to 2.5 min (7 atoms, 864 k-points, spin-polarised) on 4 vCPUs (Intel Xeon), summing to 18 min.", "revPBE+D3 single point, 8 runs (spin-polarised): from 29 s (14 atoms, 96 k-points, light settings) to 2.3 min (14 atoms, 432 k-points) on 16 vCPUs, summing to 10 min.", "revPBE+D3 single point (28 atoms, 216 k-points, spin-polarised): 11 min on 32 vCPUs (AMD EPYC).", "revPBE+D3 relaxation (7 atoms, 256 k-points, spin-polarised, 5 steps): 99 s on 4 vCPUs (Intel Xeon).", "revPBE+D3 single point with band energies, 2 runs (7 atoms, 864 k-points, bands at 138 k-points, spin-polarised): 25 to 62 s each on 16 vCPUs (AMD EPYC).", "s-dftd3, D3 dispersion energies at several volumes (7 atoms): 1 s on 4 vCPUs (AMD EPYC).", "Together these used 10 vCPU-hours."]}}